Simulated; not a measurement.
{"formula": "K2Cu2GeS4", "space_group": "P2/c", "property": "effective masses", "method": {"name": "r²SCAN without spin–orbit coupling or phonons, as the bare bands' conductivity masses, averaged over each edge's carriers at 300 K", "program": "The DFT code and BoltzTraP2 26.3.1", "known_error": "In our tests against HSE06 with spin–orbit coupling, r²SCAN's mean masses were 8% off for the electrons of 12 semiconductors and 13% off for the holes of nine, which were mostly too light."}, "notes": ["A carrier's mass is the harmonic mean over directions.", "The distance to the next band is the least at one k-point, among the states within 0.1 eV of the edge.", "Coordinates of k are in the reciprocal axes of the conventional cell.", "The remaining notes are on the crystal's structure and ground state.", "r²SCAN puts Cu's and Ag's filled d levels too high, so such a compound's gap is typically 0.6 to 1.1 eV too narrow, and can close."], "structure": {"cell": {"a": 7.082, "b": 5.337, "c": 11.118, "beta": 112.91}, "sites": [["K", "2a", 0, 0, 0], ["K", "2e", 0, 0.4742, 0.25], ["Cu", "4g", 0.5009, 0.2474, 0.028], ["Ge", "2f", 0.5, 0.7472, 0.25], ["S", "4g", 0.2955, 0.0313, 0.821], ["S", "4g", 0.2967, 0.4749, 0.5775]], "relaxed_in": "r²SCAN", "starting_structure": "a calculated one from the Open Quantum Materials Database"}, "values": {"electron_mass_mₑ": 0.48, "electron_masses_by_direction_mₑ": {"normal to the bc plane": 0.35, "along c": 0.47, "along b": 0.77}, "electron_density_of_states_mass_mₑ": 0.46, "effective_density_of_conduction_states_at_300_K_per_cm3": 7.9e+18, "conduction_bottom_at": "Γ", "distance_to_the_next_conduction_band_eV": 0.37, "hole_mass_mₑ": 2.8, "hole_masses_by_direction_mₑ": {"at 3° from c": 1.8, "along b": 2.3, "at 3° from the normal to the bc plane": 14}, "hole_density_of_states_mass_mₑ": 8.5, "effective_density_of_valence_states_at_300_K_per_cm3": 6.2e+20, "valence_top_at": "near k = (0.31, 0.29, −0.42)", "distance_to_the_next_valence_band_eV": 0.0}, "ground_state": {"method": "r²SCAN", "program": "dft", "energy_above_hull_meV_per_atom": 8, "magnetic_order": "none"}, "run_times": {"this_property": ["r²SCAN single point with band energies, 6 runs (18 atoms, 32 k-points): from 15 s (bands at 179 k-points) to 41 s (bands at 320 k-points) on 16 vCPUs (AMD EPYC), summing to 2.5 min.", "r²SCAN single point with band energies (18 atoms, 32 k-points, bands at 1 k-point): 12 s on 4 vCPUs (AMD EPYC).", "BoltzTraP2, band interpolation and Boltzmann transport (18 atoms, 10 bands, 726 irreducible k-points): 31 s on 4 vCPUs (Intel Xeon).", "Together these used 43 vCPU-minutes."]}}